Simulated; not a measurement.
{"formula": "La2ScPd4Al3", "space_group": "P-4m2", "property": "Bader charges", "method": {"name": "r²SCAN, with Bader's analysis of the density", "program": "our DFT code", "known_error": "In our tests on over 100 crystals, our DFT code's and VASP's mean charges of an element differed by 0.01 e in the median, and by about 0.3 e at most, in perchlorates, where our DFT code's match a calculation with all the electrons."}, "notes": ["Sites are numbered by element in the order of the structure's list, and are given only where an element's atoms differ by 0.05 e or more.", "A Bader charge is not an oxidation state: in a salt it's usually smaller, and in an alloy it also counts how the atoms share the space.", "Our own script averages the atoms' charges, and gives any maximum of the density on a bond between two like atoms of a non-metal or metalloid to those atoms.", "Electrons between the atoms, as in an electride, count as an atom's unless the density has a maximum there."], "values": {"mean_charges_e": {"La": 1.51, "Sc": 1.45, "Pd": -2.04, "Al": 1.22}, "charges_of_unlike_sites_e": {"Pd1": -1.74, "Pd2": -1.75, "Pd3": -2.33, "Al1": 0.8, "Al2": 1.44}, "mean_basin_volumes_Å3": {"La": 22.8, "Sc": 12.2, "Pd": 28.3, "Al": 11.3}}, "structure": {"cell": {"a": 4.398, "c": 10.587}, "sites": [["La", "2g", 0, 0.5, 0.2627], ["Sc", "1a", 0, 0, 0], ["Pd", "1c", 0.5, 0.5, 0.5], ["Pd", "1d", 0, 0, 0.5], ["Pd", "2g", 0, 0.5, 0.8559], ["Al", "1b", 0.5, 0.5, 0], ["Al", "2g", 0, 0.5, 0.6161]], "relaxed_in": "r²SCAN", "starting_structure": "a calculated one from the Alexandria database"}, "ground_state": {"method": "r²SCAN", "program": "our DFT code", "energy_above_hull_meV_per_atom": 31, "magnetic_order": "none"}, "run_times": {"this_property": ["Our DFT code, r²SCAN single point with Bader charges (10 atoms, 432 k-points): 56 s on 4 vCPUs (AMD EPYC)."]}}